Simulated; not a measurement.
{"series": "the step H in the O vacancy → the vacancy + H on a nearby anion, in a cell of charge +1, at the O vacancy of amorphous SiO₂ in a stack of amorphous HfO₂ on amorphous SiO₂, by its depth at interface 2, amorphous HfO₂ over amorphous SiO₂", "what_changes": "its depth, and with it the local bonds and strain, which differ from site to site", "about": "These values are gathered from the members' own records, and the series may have further members that aren't given here. A pair of members is compared in the methods that have both. The methods disagree on it if two put it in opposite orders, each by more than any stated margin, and it's otherwise too close to tell if one is within that margin. Signs are counted likewise. A percentage is null where the mean size is within the margin. Agreement between methods doesn't show that they're right.", "quantities": [{"quantity": "the barrier from the start, in eV", "methods_and_checks": ["Plane-wave PAW DFT, with waves that fade out about a cutoff of 510 eV and end at 561, the one k-point (¼, ¼, ¼) and 0.01 eV of Gaussian smearing. A learned potential proposed each route, and r²SCAN and HSE06 each relaxed its ends and its elastic band, unless a member's note says otherwise. The other hybrids are single points on HSE06's path, and the other functionals on r²SCAN's. Each member has its own lowest route, so the partner atoms can differ, as well as what the series changes. A route has a start and an end. Each is this route's own local minimum, with the reactants or the products side by side, and their lowest form can lie well under it. Against 10 measured activation energies of H₂'s reaction with dangling bonds and of the H's loss, with zero-point terms, HSE06 was 0.35 eV off on average (16% of their size). That missed our marks, but beat predicting no change between like cases. The others' mean misses were: HISS 0.36 eV (17%), r²SCAN 0.39 eV (18%). At the Si and Ge of a channel, its barriers counted from H₂ in the gas were on average 0.33 eV too low (21%), and its energies to free an H atom 0.48 eV too high (18%). Some of the measured barriers count from H₂ dissolved in the oxide, which could move that first error by 0.1 eV (6%) either way. Those are all in Si, SiGe, SiC or SiO₂, and no other material's, passivant's or step's energy was checked."], "members": [{"member": "at a depth of -0.6 Å (O216, which was bonded to one Hf and one Si)", "note": "In HSE06 and r²SCAN the program warned that an end may lie above its minimum, which would make the barrier from it too low. In HSE06 the path from the end has to climb at least 1.62 eV out of a well past the top, which is more than its barrier. So no rate is given that way. In HSE06 the path passes a well of at least 1.62 eV, so it is more than one step, and only one of its tops was climbed. In HSE06 the path dips at least 0.21 eV under its start on that side of the top, so the barrier from that dip is higher. In r²SCAN the end lies under 0.03 eV below the top, and so is hardly a minimum. In r²SCAN the path from the end has to climb at least 0.96 eV out of a well past the top, which is more than its barrier. So no rate is given that way. In r²SCAN the path passes a well of at least 0.96 eV, so it is more than one step, and only one of its tops was climbed. In r²SCAN the path dips at least 0.15 eV under its start on that side of the top, so the barrier from that dip is higher. In r²SCAN another route's end, with the products placed otherwise, lies 0.17 eV under this one's, so the barrier from there is that much higher.", "HSE06": 1.92, "HISS": 2.17, "r²SCAN": 1.97}, {"member": "at a depth of 0.3 Å (O85, which was bonded to two Hf and one Si)", "note": "In r²SCAN the end lies under 0.03 eV below the top, and so is hardly a minimum.", "HSE06": 2.33, "HISS": 2.57, "r²SCAN": 2.35}, {"member": "at a depth of 1.4 Å (O62, which was bonded to two Si and one Hf)", "note": "In HSE06 and r²SCAN the program warned that an end may lie above its minimum, which would make the barrier from it too low. In HSE06 and r²SCAN an atom over 5 Å away moves by over 0.4 Å between the ends, so the energies may include a change in the stack itself. In HSE06 the path passes a well of at least 0.96 eV, so it is more than one step, and only one of its tops was climbed. In r²SCAN the path passes a well of at least 0.99 eV, so it is more than one step, and only one of its tops was climbed. In r²SCAN another route's start, with the reactants placed otherwise, lies 0.75 eV under this one's, so the barrier from there is that much higher. The two paths differ in whether Hf2–O89, Hf31–O203 and Hf31–O85 change, so some of the functionals' spread may come from that.", "HSE06": 3.08, "HISS": 3.46, "r²SCAN": 3.08}], "agreement": {"margin": 0.05, "all methods": {"on_each_member's_sign": {"agree": 3, "disagree": 0}, "on_each_pair's_order": {"agree": 3, "disagree": 0}}, "HISS against HSE06": {"on_each_member's_sign": {"agree": 3, "disagree": 0}, "on_each_pair's_order": {"agree": 3, "disagree": 0}, "mean_difference": 0.29, "mean_absolute_difference_as_percent_of_the_mean_size": 11.9, "mean_absolute_difference_in_changes_between_members_as_percent_of_their_mean_size": 12.1}, "r²SCAN against HSE06": {"on_each_member's_sign": {"agree": 3, "disagree": 0}, "on_each_pair's_order": {"agree": 3, "disagree": 0}, "mean_difference": 0.0233, "mean_absolute_difference_as_percent_of_the_mean_size": 1.0, "mean_absolute_difference_in_changes_between_members_as_percent_of_their_mean_size": 4.3}}}, {"quantity": "the reverse barrier, in eV", "methods_and_checks": ["Plane-wave PAW DFT, with waves that fade out about a cutoff of 510 eV and end at 561, the one k-point (¼, ¼, ¼) and 0.01 eV of Gaussian smearing. A learned potential proposed each route, and r²SCAN and HSE06 each relaxed its ends and its elastic band, unless a member's note says otherwise. The other hybrids are single points on HSE06's path, and the other functionals on r²SCAN's. Each member has its own lowest route, so the partner atoms can differ, as well as what the series changes. A route has a start and an end. Each is this route's own local minimum, with the reactants or the products side by side, and their lowest form can lie well under it. Against 10 measured activation energies of H₂'s reaction with dangling bonds and of the H's loss, with zero-point terms, HSE06 was 0.35 eV off on average (16% of their size). That missed our marks, but beat predicting no change between like cases. The others' mean misses were: HISS 0.36 eV (17%), r²SCAN 0.39 eV (18%). At the Si and Ge of a channel, its barriers counted from H₂ in the gas were on average 0.33 eV too low (21%), and its energies to free an H atom 0.48 eV too high (18%). Some of the measured barriers count from H₂ dissolved in the oxide, which could move that first error by 0.1 eV (6%) either way. Those are all in Si, SiGe, SiC or SiO₂, and no other material's, passivant's or step's energy was checked."], "members": [{"member": "at a depth of -0.6 Å (O216, which was bonded to one Hf and one Si)", "note": "In HSE06 and r²SCAN the program warned that an end may lie above its minimum, which would make the barrier from it too low. In HSE06 the path from the end has to climb at least 1.62 eV out of a well past the top, which is more than its barrier. So no rate is given that way. In HSE06 the path passes a well of at least 1.62 eV, so it is more than one step, and only one of its tops was climbed. In HSE06 the path dips at least 0.21 eV under its start on that side of the top, so the barrier from that dip is higher. In r²SCAN the end lies under 0.03 eV below the top, and so is hardly a minimum. In r²SCAN the path from the end has to climb at least 0.96 eV out of a well past the top, which is more than its barrier. So no rate is given that way. In r²SCAN the path passes a well of at least 0.96 eV, so it is more than one step, and only one of its tops was climbed. In r²SCAN the path dips at least 0.15 eV under its start on that side of the top, so the barrier from that dip is higher. In r²SCAN another route's end, with the products placed otherwise, lies 0.17 eV under this one's, so the barrier from there is that much higher.", "HSE06": 0.04, "HISS": 0.06, "r²SCAN": 0.0}, {"member": "at a depth of 0.3 Å (O85, which was bonded to two Hf and one Si)", "note": "In r²SCAN the end lies under 0.03 eV below the top, and so is hardly a minimum.", "HSE06": 0.07, "HISS": 0.1, "r²SCAN": 0.02}, {"member": "at a depth of 1.4 Å (O62, which was bonded to two Si and one Hf)", "note": "In HSE06 and r²SCAN the program warned that an end may lie above its minimum, which would make the barrier from it too low. In HSE06 and r²SCAN an atom over 5 Å away moves by over 0.4 Å between the ends, so the energies may include a change in the stack itself. In HSE06 the path passes a well of at least 0.96 eV, so it is more than one step, and only one of its tops was climbed. In r²SCAN the path passes a well of at least 0.99 eV, so it is more than one step, and only one of its tops was climbed. In r²SCAN another route's start, with the reactants placed otherwise, lies 0.75 eV under this one's, so the barrier from there is that much higher. The two paths differ in whether Hf2–O89, Hf31–O203 and Hf31–O85 change, so some of the functionals' spread may come from that.", "HSE06": 2.21, "HISS": 2.39, "r²SCAN": 2.04}], "agreement": {"margin": 0.05, "all methods": {"on_each_member's_sign": {"agree": 1, "disagree": 0, "too_close_to_tell": 2}, "on_each_pair's_order": {"agree": 2, "disagree": 0, "too_close_to_tell": 1}}, "HISS against HSE06": {"on_each_member's_sign": {"agree": 2, "disagree": 0, "too_close_to_tell": 1}, "on_each_pair's_order": {"agree": 2, "disagree": 0, "too_close_to_tell": 1}, "mean_difference": 0.0767, "mean_absolute_difference_as_percent_of_the_mean_size": 9.9, "mean_absolute_difference_in_changes_between_members_as_percent_of_their_mean_size": 7.4}, "r²SCAN against HSE06": {"on_each_member's_sign": {"agree": 1, "disagree": 0, "too_close_to_tell": 2}, "on_each_pair's_order": {"agree": 2, "disagree": 0, "too_close_to_tell": 1}, "mean_difference": -0.0867, "mean_absolute_difference_as_percent_of_the_mean_size": 11.2, "mean_absolute_difference_in_changes_between_members_as_percent_of_their_mean_size": 6.0}}}, {"quantity": "the reaction energy, in eV", "methods_and_checks": ["Plane-wave PAW DFT, with waves that fade out about a cutoff of 510 eV and end at 561, the one k-point (¼, ¼, ¼) and 0.01 eV of Gaussian smearing. A learned potential proposed each route, and r²SCAN and HSE06 each relaxed its ends and its elastic band, unless a member's note says otherwise. The other hybrids are single points on HSE06's path, and the other functionals on r²SCAN's. Each member has its own lowest route, so the partner atoms can differ, as well as what the series changes. A route has a start and an end. Each is this route's own local minimum, with the reactants or the products side by side, and their lowest form can lie well under it. Against 10 measured activation energies of H₂'s reaction with dangling bonds and of the H's loss, with zero-point terms, HSE06 was 0.35 eV off on average (16% of their size). That missed our marks, but beat predicting no change between like cases. The others' mean misses were: HISS 0.36 eV (17%), r²SCAN 0.39 eV (18%). At the Si and Ge of a channel, its barriers counted from H₂ in the gas were on average 0.33 eV too low (21%), and its energies to free an H atom 0.48 eV too high (18%). Some of the measured barriers count from H₂ dissolved in the oxide, which could move that first error by 0.1 eV (6%) either way. Those are all in Si, SiGe, SiC or SiO₂, and no other material's, passivant's or step's energy was checked."], "members": [{"member": "at a depth of -0.6 Å (O216, which was bonded to one Hf and one Si)", "note": "In HSE06 and r²SCAN the program warned that an end may lie above its minimum, which would make the barrier from it too low. In HSE06 the path from the end has to climb at least 1.62 eV out of a well past the top, which is more than its barrier. So no rate is given that way. In HSE06 the path passes a well of at least 1.62 eV, so it is more than one step, and only one of its tops was climbed. In HSE06 the path dips at least 0.21 eV under its start on that side of the top, so the barrier from that dip is higher. In r²SCAN the end lies under 0.03 eV below the top, and so is hardly a minimum. In r²SCAN the path from the end has to climb at least 0.96 eV out of a well past the top, which is more than its barrier. So no rate is given that way. In r²SCAN the path passes a well of at least 0.96 eV, so it is more than one step, and only one of its tops was climbed. In r²SCAN the path dips at least 0.15 eV under its start on that side of the top, so the barrier from that dip is higher. In r²SCAN another route's end, with the products placed otherwise, lies 0.17 eV under this one's, so the barrier from there is that much higher.", "HSE06": 1.88, "HISS": 2.11, "r²SCAN": 1.97}, {"member": "at a depth of 0.3 Å (O85, which was bonded to two Hf and one Si)", "note": "In r²SCAN the end lies under 0.03 eV below the top, and so is hardly a minimum.", "HSE06": 2.26, "HISS": 2.47, "r²SCAN": 2.33}, {"member": "at a depth of 1.4 Å (O62, which was bonded to two Si and one Hf)", "note": "In HSE06 and r²SCAN the program warned that an end may lie above its minimum, which would make the barrier from it too low. In HSE06 and r²SCAN an atom over 5 Å away moves by over 0.4 Å between the ends, so the energies may include a change in the stack itself. In HSE06 the path passes a well of at least 0.96 eV, so it is more than one step, and only one of its tops was climbed. In r²SCAN the path passes a well of at least 0.99 eV, so it is more than one step, and only one of its tops was climbed. In r²SCAN another route's start, with the reactants placed otherwise, lies 0.75 eV under this one's, so the barrier from there is that much higher. The two paths differ in whether Hf2–O89, Hf31–O203 and Hf31–O85 change, so some of the functionals' spread may come from that.", "HSE06": 0.87, "HISS": 1.07, "r²SCAN": 1.04}], "agreement": {"margin": 0.05, "all methods": {"on_each_member's_sign": {"agree": 3, "disagree": 0}, "on_each_pair's_order": {"agree": 3, "disagree": 0}}, "HISS against HSE06": {"on_each_member's_sign": {"agree": 3, "disagree": 0}, "on_each_pair's_order": {"agree": 3, "disagree": 0}, "mean_difference": 0.213, "mean_absolute_difference_as_percent_of_the_mean_size": 12.8, "mean_absolute_difference_in_changes_between_members_as_percent_of_their_mean_size": 2.2}, "r²SCAN against HSE06": {"on_each_member's_sign": {"agree": 3, "disagree": 0}, "on_each_pair's_order": {"agree": 3, "disagree": 0}, "mean_difference": 0.11, "mean_absolute_difference_as_percent_of_the_mean_size": 6.6, "mean_absolute_difference_in_changes_between_members_as_percent_of_their_mean_size": 7.2}}}]}